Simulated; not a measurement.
{"formula": "YZrAs", "space_group": "I4/mmm", "property": "orbital make-up of the electronic states", "method": {"name": "r²SCAN, with Löwdin's projections of the states", "program": "our DFT code", "known_error": "In our tests on 61 crystals, our DFT code and VASP agreed within 0.05 eV on a centre and 1 point on a share nine times in ten, but another choice of orbitals often changes a share by 10 to 60% of itself, and typically moves a centre by 0.1 eV, or by 0.3 for an early metal's d and 0.7 for a metal's p."}, "notes": ["Our DFT code projects the states on free atoms' orbitals, made orthogonal by Löwdin's method, and our own script averages over energy, so counts and shares are approximate.", "A shell's centre is the mean energy of the middle 80% of its filled states, over all its element's atoms, and its marks are the means around their 10% and 90% points. Its count includes its share of the bonds, so a formally empty shell has one too.", "Energies are from the Fermi level, and states are counted down to −17 eV. A shell may have gaps between its marks, so its centre is a mean and needn't be a level. Weight in a distant band can pull a mark far out, and the centre too.", "Densities of states are of both spins, and are converged to about 5%, except beside narrow peaks and in dips. Those at the Fermi level are averaged over about 0.1 eV, so beside a steep edge they take in its tail.", "The rest of the states lies in shells that aren't named, such as most elements' outer s, or in no orbital, as between the atoms. Most metals' empty p shells aren't projected on, so their neighbours' counts and shares take in part of that weight.", "The d shell of Y is wide enough to take in part of the neighbours' states, so its weight in the filled states and at the Fermi level can be too high."], "caution": "The crystal's structure or ground state is in some doubt; see the notes after the results.", "structure": {"cell": {"a": 4.081, "c": 15.982}, "sites": [["Y", "4e", 0, 0, 0.1782], ["Zr", "4c", 0, 0.5, 0], ["As", "4e", 0, 0, 0.3689]], "relaxed_in": "r²SCAN", "starting_structure": "a calculated one, made by putting other elements into a structure from the Materials Project or the Crystallography Open Database and relaxing it with the learned potential PET-OMat"}, "values": {"filled_shells": {"Y 4d": {"electrons_per_atom": 2.2, "centre_eV": -2.15, "lower_mark_eV": null, "upper_mark_eV": -0.3}, "Zr 4d": {"electrons_per_atom": 3.2, "centre_eV": -1.72, "lower_mark_eV": -4.8, "upper_mark_eV": -0.3}, "As 4s": {"electrons_per_atom": 1.5, "centre_eV": -11.52, "lower_mark_eV": -11.9, "upper_mark_eV": -10.8}, "As 4p": {"electrons_per_atom": 3.8, "centre_eV": -3.62, "lower_mark_eV": -4.8, "upper_mark_eV": -2.4}}, "states_at_the_fermi_level_per_eV_per_atom": 0.8, "mean_states_per_eV_per_atom_in_ranges_from_the_fermi_level": {"−1.5 to 0 eV": 0.72, "−0.3 to 0 eV": 0.61, "0 to 0.3 eV": 0.84, "0 to 1.5 eV": 0.53}, "shares_at_the_fermi_level_percent": {"Y 4d": 48, "Zr 4d": 38, "As 4p": 3, "the rest": 11}, "states_at_the_fermi_level_per_eV_per_atom_of_its_element": {"Y 4d": 1.14, "Zr 4d": 0.92, "As 4s": 0.009, "As 4p": 0.075}}, "ground_state": {"method": "r²SCAN", "program": "our DFT code", "energy_above_hull_meV_per_atom": 76, "magnetic_order": "ferromagnetic", "kind_of_order_is_decided_in_this_method": false}, "notes_on_the_results": {"notes": ["Part of Y 4d lies far down, among the s bands, which pull its lower mark down to −7.2 eV, so that isn't given as a value.", "Within 1.5 eV of the Fermi level the density of states, per eV and atom and averaged over about 0.1 eV, is highest (1.05) at −0.55 eV. It stays above half of that from −1.28 to +0.42 eV. Within 1.5 eV of the Fermi level it is lowest (0.35) at +0.85 eV.", "The remaining notes are on the crystal's structure and ground state.", "The magnetic order is undecided, since the lowest states are too close to rank with confidence. DFT often gives a metal weak moments that the real one lacks, so this one's may not be real."]}, "run_times": {"this_property": ["Our DFT code, r²SCAN single point with density of states, 4 runs (6 atoms, 17×17×17 k-mesh for the density of states, spin-polarised): from 32 s (9×9×9 k-mesh) to 81 s (14×14×14 k-mesh) on 16 vCPUs (AMD EPYC), summing to 3.8 min."]}}